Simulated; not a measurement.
{"formula": "Ti2Ru5GaB2", "space_group": "P4/mbm", "property": "optical response and colour of a metal", "method": {"name": "r²SCAN", "program": "dft", "known_error": "In our tests on 21 metals, its reflectance near 633 nm missed the measured one by 4 percentage points in the median, but by 19 to 28 in copper, TiN and AuAl₂, and in an earlier test by 38 in VN."}, "notes": ["The spectrum is that of independent particles, without local fields or spin–orbit coupling. The free electrons' damping isn't calculated, but taken as 0.1 eV. The transitions between bands are smeared by 0.1 eV, and their lifetimes, which would smooth peaks and dips, are left out.", "A reflectance is a flat surface's at normal incidence, and the colour is that of its mirror reflection in daylight. They and ε are means over polarisations. The film is free-standing and has that mean ε, and the sunlight is AM1.5G. The sphere is far smaller than the wavelength, and a value for a range is a mean over photon energy.", "The lowest plasmon is taken as the first energy at which ε₁ rises through zero with an ε₂ under 2, or under 5 if that zero is sharp. The strongest peak of energy loss can lie far higher. Over 8 eV ε₁ often grazes zero, so the plasmon can be many eV wide, and another zero could have counted. Its energy hasn't been tested against measurement."], "values": {"unscreened_plasma_energy_of_free_electrons_eV": 3.64, "least_unscreened_plasma_energy_over_polarisations_eV": 2.59, "polarisation_of_plasmon_and_onset": "along c", "lowest_plasmon_eV": 22.99, "interband_onset_eV": null, "reflectance_percent": {"450 nm": 53, "550 nm": 53, "633 nm": 55, "650 nm": 54}, "permittivity_at_633_nm": {"ε1": 13, "ε2": 28}, "interband_ε2": {"0.5 eV": 54, "0.75 eV": 26, "1 eV": 23, "1.25 eV": 21, "1.5 eV": 20, "2 eV": 28, "3 eV": 26, "5 eV": 11}, "colour_CIELAB": {"L*": 78, "a*": 2, "b*": 0, "C*": 2}, "sunlight_absorbed_by_an_opaque_piece_percent": 45, "daylight_through_a_10_nm_film_percent": 17, "width_of_hyperbolic_range_eV": 0.0, "absorption_of_a_small_sphere_in_water_um2_per_um3": {"400 to 700 nm": 8.5, "700 to 1350 nm": 4.5}, "mean_interband_ε2_from_800_to_2500_nm": 26}, "structure": {"cell": {"a": 9.145, "c": 2.98}, "sites": [["Ti", "4g", 0.1746, 0.6746, 0], ["Ru", "2c", 0, 0.5, 0.5], ["Ru", "8j", 0.0731, 0.2131, 0.5], ["Ga", "2a", 0, 0, 0], ["B", "4g", 0.3742, 0.8742, 0]], "relaxed_in": "r²SCAN", "starting_structure": "a calculated one from the Alexandria database"}, "ground_state": {"method": "r²SCAN", "program": "dft", "energy_above_hull_meV_per_atom": 0, "magnetic_order": "none"}, "notes_on_the_results": {"notes": ["The free electrons' plasma energy is 3.64 eV (2.6 across c and 5.1 along c). The plasmon is given for light polarised along c, where the crystal conducts best. That polarisation's ε₁ first rises through zero at 1.07 eV, but with an ε₂ of 13 that is too damped to count as a plasmon. The lowest zero that is sharp, or has little loss, is the plasmon at 22.99 eV.", "Up to 8 eV, the mean ε₂ of the transitions between bands has a local peak of 28 at 2.0 eV. For light polarised along c, the ε₂ of the transitions between bands is already over 1 at 0.3 eV, the lowest energy that is looked at, so no onset is given. A clear window, in which it stays under 1 just above the plasmon, is looked for only where the plasmon lies under 5 eV.", "At 633 nm, depending on the polarisation, it reflects 56% across c and 52% along c, a contrast of 4 points.", "The absorption of a small sphere of it in water has no strong, clear peak between 0.5 and 5 eV, but rises to 51 μm² per μm³ by 5 eV. The sphere's plasmon needs ε₁ near −3.5 and a small ε₂.", "From 0.79 eV to 1.07 eV, ε₁ is negative for one polarisation and positive for another, and that is the widest of several such stretches. But to count as hyperbolic it has to be larger in size than ε₂ in both, and no such range is 0.05 eV wide. Within that stretch it comes nearest at 1.00 eV, where ε is 12 + 30i across c and −5.4 + 13i along c."]}, "run_times": {"this_property": ["r²SCAN single point with independent-particle optics (20 atoms, 256 k-points, 276 bands, k·p interpolation between the k-points): 4.8 min on 4 vCPUs (AMD EPYC)."]}}